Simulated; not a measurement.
{"formula": "Cu2MnGe", "space_group": "P4/mmm", "property": "Bader charges", "method": {"name": "r²SCAN, with Bader's analysis of the density", "program": "our DFT code", "known_error": "In our tests on over 100 crystals, our DFT code's and VASP's mean charges of an element differed by 0.01 e in the median, and by about 0.3 e at most, in perchlorates, where our DFT code's match a calculation with all the electrons."}, "notes": ["A Bader charge is not an oxidation state: in a salt it's usually smaller, and in an alloy it also counts how the atoms share the space.", "Our own script averages the atoms' charges, and gives any maximum of the density on a bond between two like atoms of a non-metal or metalloid to those atoms.", "Electrons between the atoms, as in an electride, count as an atom's unless the density has a maximum there.", "The remaining notes are on the crystal's structure and ground state.", "r²SCAN can give a metal moments that are too large, or that the real one lacks, and can choose the wrong order."], "values": {"mean_charges_e": {"Cu": -0.13, "Mn": 0.66, "Ge": -0.4}, "mean_basin_volumes_Å3": {"Cu": 12.4, "Mn": 11.1, "Ge": 16.1}}, "structure": {"cell": {"a": 3.695, "c": 3.801}, "sites": [["Cu", "2e", 0, 0.5, 0.5], ["Mn", "1a", 0, 0, 0], ["Ge", "1c", 0.5, 0.5, 0]], "relaxed_in": "r²SCAN", "starting_structure": "a calculated one from the Alexandria database"}, "ground_state": {"method": "r²SCAN", "program": "our DFT code", "energy_above_hull_meV_per_atom": 14, "magnetic_order": "antiferromagnetic"}, "run_times": {"this_property": ["Our DFT code, r²SCAN single point with Bader charges (8 atoms, 882 k-points, spin-polarised): 38 s on 4 vCPUs (AMD EPYC)."]}}